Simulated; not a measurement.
{"formula": "KBeAs", "space_group": "Pnma", "property": "orbital make-up of the electronic states", "method": {"name": "r²SCAN, with Löwdin's projections of the states", "program": "our DFT code", "known_error": "In our tests on 61 crystals, our DFT code and VASP agreed within 0.05 eV on a centre and 1 point on a share nine times in ten, but another choice of orbitals often changes a share by 10 to 60% of itself, and typically moves a centre by 0.1 eV, or by 0.3 for an early metal's d and 0.7 for a metal's p."}, "notes": ["Our DFT code projects the states on free atoms' orbitals, made orthogonal by Löwdin's method, and our own script averages over energy, so counts and shares are approximate.", "A shell's centre is the mean energy of the middle 80% of its filled states, over all its element's atoms, and its marks are the means around their 10% and 90% points. Its count includes its share of the bonds, so a formally empty shell has one too.", "Energies are from the valence-band top, and states are counted down to −17 eV. A shell may have gaps between its marks, so its centre is a mean and needn't be a level. Weight in a distant band can pull a mark far out, and the centre too.", "The shares of the highest filled and the lowest empty state are means over any states that are degenerate with them. Those within 0.3 eV can differ, since a flatter band nearby can outweigh that state.", "The remaining notes are on the crystal's structure and ground state.", "The gap in r²SCAN is typically 20 to 30% too narrow, by our tests."], "caution": "Some of these results are doubtful; see the notes after them.", "structure": {"cell": {"a": 6.147, "b": 3.826, "c": 12.464}, "sites": [["K", "4c", 0.0986, 0.25, 0.1592], ["Be", "4c", 0.0657, 0.25, 0.4662], ["As", "4c", 0.3511, 0.25, 0.8885]], "relaxed_in": "r²SCAN", "starting_structure": "a calculated one from the Open Quantum Materials Database"}, "values": {"filled_shells": {"K 3p": {"electrons_per_atom": 6.0, "centre_eV": -14.55, "lower_mark_eV": -14.7, "upper_mark_eV": -14.4}, "As 4s": {"electrons_per_atom": 1.4, "centre_eV": -9.95, "lower_mark_eV": -11.2, "upper_mark_eV": -4.3}, "As 4p": {"electrons_per_atom": 4.0, "centre_eV": -1.97, "lower_mark_eV": -4.2, "upper_mark_eV": -0.6}}, "shares_within_0.3_eV_of_the_valence_band_top_percent": {"As 4p": 81, "the rest": 19}, "shares_within_0.3_eV_of_the_conduction_band_bottom_percent": {"As 4p": 8, "As 4s": 1, "the rest": 91}, "shares_of_the_highest_filled_state_percent": {"As 4p": 83, "the rest": 17}, "shares_of_the_lowest_empty_state_percent": {"As 4s": 24, "As 4p": 1, "the rest": 75}}, "ground_state": {"method": "r²SCAN", "program": "our DFT code", "energy_above_hull_meV_per_atom": 0, "magnetic_order": "none"}, "notes_on_the_results": {"notes": ["The highest energy at which K 3p holds most of the states is −14.39 eV, and the next band begins 2.95 eV above that.", "The rest of the states lies in shells that aren't named, such as most elements' outer s, or in no orbital, as between the atoms. At the conduction-band bottom it is so large that the named shells are a poor description. Most metals' empty p shells aren't projected on, so their neighbours' counts and shares take in part of that weight."]}, "run_times": {"this_property": ["Our DFT code, r²SCAN single point with density of states (12 atoms, 84 k-points, 675-point k-mesh for the density of states): 27 s on 16 vCPUs (Intel Xeon)."]}}